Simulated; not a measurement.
{"formula": "Ti2NiIrCu2Al2", "space_group": "P-4m2", "property": "Mössbauer parameters", "of": {"nucleus": "193Ir"}, "method": {"name": "r²SCAN", "program": "dft", "known_error": "These runs use's own PAW data, which differ from the ground state's."}, "notes": ["Spin–orbit coupling is left out, which can move the gradients at and beside Ir. In our tests it moved some heavy elements' by next to nothing, and Bi's in Bi₂Se₃ by over half."], "values": {"sites": {"Ir": {"isomer_shift_mm_per_s": 1.45, "quadrupole_splitting_mm_per_s": 0.23, "Vzz_1e21_V_per_m2": 1.46, "asymmetry": 0, "Vzz_axis": "along c"}}}, "structure": {"cell": {"a": 4.228, "c": 6.009}, "sites": [["Ti", "2g", 0, 0.5, 0.2439], ["Ni", "1a", 0, 0, 0], ["Ir", "1c", 0.5, 0.5, 0.5], ["Cu", "1b", 0.5, 0.5, 0], ["Cu", "1d", 0, 0, 0.5], ["Al", "2g", 0, 0.5, 0.7566]], "relaxed_in": "r²SCAN", "starting_structure": "a calculated one from the Open Quantum Materials Database"}, "ground_state": {"method": "r²SCAN", "program": "dft", "energy_above_hull_meV_per_atom": 17, "magnetic_order": "none"}, "notes_on_the_results": {"notes": ["The parameters are for atoms at rest. Velocities are for the γ ray of 73 keV. The splitting has the sign of eQVzz, for the ground level's tabulated quadrupole moment Q of +751 mb (Stone, IAEA, INDC(NDS)-0833, 2021).", "By Löwdin's projections in the DFT code, Ir's d orbitals hold 8.11 electrons, and dxy + dx²−y² − (dxz + dyz)/2 − dz² is 0.00, with z along the axis of Vzz. These counts move charge from anions to cations, so they compare only between sites with like neighbours, and to about 0.03 electron. A positive imbalance makes Vzz more positive, but uneven p orbitals, which aren't counted, often outweigh it.", "The isomer shift is against Ir metal, from the density at the nucleus by a straight line that is fitted to the measured shifts of 7 sites. So few sites make the known error itself unsure, and five of them are complex ions, which we calculated in salts of our own choice."]}, "run_times": {"this_property": ["r²SCAN single point with electric field gradients (8 atoms, 3,528 k-points): 1.7 min on 4 vCPUs (Intel Xeon).", "r²SCAN single point with electric field gradients on a coarser k-mesh as a check (8 atoms, 1,694 k-points): 70 s on 4 vCPUs (Intel Xeon).", "r²SCAN single point (8 atoms, 810 k-points): 21 s on 4 vCPUs (AMD EPYC).", "Together these used 13 vCPU-minutes."]}}